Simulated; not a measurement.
{"series": "Core levels after adsorption of the methylaluminium chlorides on β-Si₃N₄(10-10) with 4.5 NH₂ and 4.5 NH per nm²", "what_changes": "the number of Cl", "about": "These values are gathered from the members' own records, and the series may have further members that aren't given here. A pair of members is compared in the methods that have both. The methods disagree on it if two put it in opposite orders, each by more than any stated margin, and it's otherwise too close to tell if one is within that margin. Signs are counted likewise. A percentage is null where the mean size is within the margin. Agreement between methods doesn't show that they're right.", "quantities": [{"quantity": "Al 2p3/2 binding energy from the clean face's vacuum level, in eV", "methods_and_checks": ["Plane-wave PAW DFT in VASP 6.6.1, as the difference of total energies with and without a core hole, corrected on a surface for the hole's periodic images. Each functional takes the same structure, which r²SCAN+rVV10 in our DFT code relaxed, mostly from a learned potential's proposal. Each element's binding energies are tied to one measured line, so the functionals' agreement on their size shows little, and it's their changes between members that test them. The runs have a frozen core, and on our test molecules r²SCAN's 2p shifts of Al, Si, P and S were on average 6 to 7% larger than all-electron PySCF's, by up to 0.6 eV, and some metals' were off by as large a share or more. A small shift whose initial- and final-state parts nearly cancel can be off by a larger one. A member with unlike atoms of an element gives the sort that its note names. Unless the quantity names an element, that atom can be of another element from one member to the next, as the one that binds comes first. Outside metals each face has its own zero, its vacuum level, so a change of binding energy between faces includes that of their potentials, and spectra wouldn't show it as it stands. Members can differ in their site and coverage, and their own records have the known errors."], "members": [{"member": "AlMe3", "note": "2p3/2 of Al in AlMe3, bonded to 3 C, and to N of the surface; its sort is unchecked against measurements", "r²SCAN": 76.53, "HSE06": 76.45, "PBEsol": 76.44}, {"member": "AlMe2Cl", "note": "2p3/2 of Al in AlMe2Cl, bonded to 2 C and Cl, and to N of the surface; its sort is unchecked against measurements", "r²SCAN": 77.63, "HSE06": 77.56, "PBEsol": 77.5}, {"member": "AlCl3", "note": "2p3/2 of Al in AlCl3, bonded to 3 Cl, and to 2 N of the surface; its sort is unchecked against measurements", "r²SCAN": 78.81, "HSE06": 78.76, "PBEsol": 78.54}], "agreement": {"margin": 0.1, "all methods": {"on_each_member's_sign": {"agree": 3, "disagree": 0}, "on_each_pair's_order": {"agree": 3, "disagree": 0}}, "HSE06 against r²SCAN": {"on_each_member's_sign": {"agree": 3, "disagree": 0}, "on_each_pair's_order": {"agree": 3, "disagree": 0}, "mean_difference": -0.0667, "mean_absolute_difference_as_percent_of_the_mean_size": 0.1, "mean_absolute_difference_in_changes_between_members_as_percent_of_their_mean_size": 1.3}, "PBEsol against r²SCAN": {"on_each_member's_sign": {"agree": 3, "disagree": 0}, "on_each_pair's_order": {"agree": 3, "disagree": 0}, "mean_difference": -0.163, "mean_absolute_difference_as_percent_of_the_mean_size": 0.2, "mean_absolute_difference_in_changes_between_members_as_percent_of_their_mean_size": 7.9}}}, {"quantity": "shift of the named atom's line from the free molecule's, in eV", "methods_and_checks": ["Plane-wave PAW DFT in VASP 6.6.1, as the difference of total energies with and without a core hole, corrected on a surface for the hole's periodic images. Each functional takes the same structure, which r²SCAN+rVV10 in our DFT code relaxed, mostly from a learned potential's proposal. Each element's binding energies are tied to one measured line, so the functionals' agreement on their size shows little, and it's their changes between members that test them. The runs have a frozen core, and on our test molecules r²SCAN's 2p shifts of Al, Si, P and S were on average 6 to 7% larger than all-electron PySCF's, by up to 0.6 eV, and some metals' were off by as large a share or more. A small shift whose initial- and final-state parts nearly cancel can be off by a larger one. A member with unlike atoms of an element gives the sort that its note names. Unless the quantity names an element, that atom can be of another element from one member to the next, as the one that binds comes first. Outside metals each face has its own zero, its vacuum level, so a change of binding energy between faces includes that of their potentials, and spectra wouldn't show it as it stands. Members can differ in their site and coverage, and their own records have the known errors."], "members": [{"member": "AlMe3", "note": "2p3/2 of Al in AlMe3, bonded to 3 C, and to N of the surface; counted from free AlMe3's Al bonded to 3 C; its sort is unchecked against measurements", "r²SCAN": -2.81, "HSE06": -2.85, "PBEsol": -2.87}, {"member": "AlMe2Cl", "note": "2p3/2 of Al in AlMe2Cl, bonded to 2 C and Cl, and to N of the surface; counted from free AlMe2Cl's Al bonded to 2 C and Cl; its sort is unchecked against measurements", "r²SCAN": -2.83, "HSE06": -2.87, "PBEsol": -2.87}, {"member": "AlCl3", "note": "2p3/2 of Al in AlCl3, bonded to 3 Cl, and to 2 N of the surface; counted from free AlCl3's Al bonded to 3 Cl; its sort is unchecked against measurements", "r²SCAN": -3.82, "HSE06": -3.88, "PBEsol": -3.87}], "agreement": {"margin": 0.1, "all methods": {"on_each_member's_sign": {"agree": 3, "disagree": 0}, "on_each_pair's_order": {"agree": 2, "disagree": 0, "too_close_to_tell": 1}}, "HSE06 against r²SCAN": {"on_each_member's_sign": {"agree": 3, "disagree": 0}, "on_each_pair's_order": {"agree": 2, "disagree": 0, "too_close_to_tell": 1}, "mean_difference": -0.0467, "mean_absolute_difference_as_percent_of_the_mean_size": 1.5, "mean_absolute_difference_in_changes_between_members_as_percent_of_their_mean_size": 2.0}, "PBEsol against r²SCAN": {"on_each_member's_sign": {"agree": 3, "disagree": 0}, "on_each_pair's_order": {"agree": 2, "disagree": 0, "too_close_to_tell": 1}, "mean_difference": -0.05, "mean_absolute_difference_as_percent_of_the_mean_size": 1.6, "mean_absolute_difference_in_changes_between_members_as_percent_of_their_mean_size": 2.0}}}, {"quantity": "C 1s binding energy from the clean face's vacuum level, in eV", "methods_and_checks": ["Plane-wave PAW DFT in VASP 6.6.1, as the difference of total energies with and without a core hole, corrected on a surface for the hole's periodic images. Each functional takes the same structure, which r²SCAN+rVV10 in our DFT code relaxed, mostly from a learned potential's proposal. Each element's binding energies are tied to one measured line, so the functionals' agreement on their size shows little, and it's their changes between members that test them. The runs have a frozen core, and on our test molecules r²SCAN's 2p shifts of Al, Si, P and S were on average 6 to 7% larger than all-electron PySCF's, by up to 0.6 eV, and some metals' were off by as large a share or more. A small shift whose initial- and final-state parts nearly cancel can be off by a larger one. A member with unlike atoms of an element gives the sort that its note names. Unless the quantity names an element, that atom can be of another element from one member to the next, as the one that binds comes first. Outside metals each face has its own zero, its vacuum level, so a change of binding energy between faces includes that of their potentials, and spectra wouldn't show it as it stands. Members can differ in their site and coverage, and their own records have the known errors."], "members": [{"member": "AlMe3", "note": "1s of C in AlMe3, bonded to 3 H and Al; the mean of 1 at 287.30 and 2 at 287.43 in r²SCAN; its sort is unchecked against measurements", "r²SCAN": 287.39, "HSE06": 287.41, "PBEsol": 287.47}, {"member": "AlMe2Cl", "note": "1s of C in AlMe2Cl, bonded to 3 H and Al; the mean of 1 at 287.68 and 1 at 287.77 in r²SCAN; its sort is unchecked against measurements", "r²SCAN": 287.72, "HSE06": 287.75, "PBEsol": 287.8}], "agreement": {"margin": 0.1, "all methods": {"on_each_member's_sign": {"agree": 2, "disagree": 0}, "on_each_pair's_order": {"agree": 1, "disagree": 0}}, "HSE06 against r²SCAN": {"on_each_member's_sign": {"agree": 2, "disagree": 0}, "on_each_pair's_order": {"agree": 1, "disagree": 0}, "mean_difference": 0.025, "mean_absolute_difference_as_percent_of_the_mean_size": 0.0, "mean_absolute_difference_in_changes_between_members_as_percent_of_their_mean_size": 3.0}, "PBEsol against r²SCAN": {"on_each_member's_sign": {"agree": 2, "disagree": 0}, "on_each_pair's_order": {"agree": 1, "disagree": 0}, "mean_difference": 0.08, "mean_absolute_difference_as_percent_of_the_mean_size": 0.0, "mean_absolute_difference_in_changes_between_members_as_percent_of_their_mean_size": 0.0}}}, {"quantity": "shift from the substrate's own line, of a surface atom that the species has changed, in eV", "methods_and_checks": ["Plane-wave PAW DFT in VASP 6.6.1, as the difference of total energies with and without a core hole, corrected on a surface for the hole's periodic images. Each functional takes the same structure, which r²SCAN+rVV10 in our DFT code relaxed, mostly from a learned potential's proposal. Each element's binding energies are tied to one measured line, so the functionals' agreement on their size shows little, and it's their changes between members that test them. The runs have a frozen core, and on our test molecules r²SCAN's 2p shifts of Al, Si, P and S were on average 6 to 7% larger than all-electron PySCF's, by up to 0.6 eV, and some metals' were off by as large a share or more. A small shift whose initial- and final-state parts nearly cancel can be off by a larger one. A member with unlike atoms of an element gives the sort that its note names. Unless the quantity names an element, that atom can be of another element from one member to the next, as the one that binds comes first. Outside metals each face has its own zero, its vacuum level, so a change of binding energy between faces includes that of their potentials, and spectra wouldn't show it as it stands. Members can differ in their site and coverage, and their own records have the known errors."], "members": [{"member": "AlMe3", "note": "1s of surface N bonded to 2 H and Si, and to Al of the species; its sort is unchecked against measurements", "r²SCAN": 1.44, "HSE06": 1.43, "PBEsol": 1.3}, {"member": "AlMe2Cl", "note": "1s of surface N bonded to 2 H and Si, and to Al of the species; its sort is unchecked against measurements", "r²SCAN": 1.7, "HSE06": 1.72, "PBEsol": 1.54}, {"member": "AlCl3", "note": "1s of surface N bonded to 2 H and Si, and to Al of the species; its sort is unchecked against measurements", "r²SCAN": 1.83, "HSE06": 1.8, "PBEsol": 1.68}], "agreement": {"margin": 0.1, "all methods": {"on_each_member's_sign": {"agree": 3, "disagree": 0}, "on_each_pair's_order": {"agree": 2, "disagree": 0, "too_close_to_tell": 1}}, "HSE06 against r²SCAN": {"on_each_member's_sign": {"agree": 3, "disagree": 0}, "on_each_pair's_order": {"agree": 2, "disagree": 0, "too_close_to_tell": 1}, "mean_difference": -0.00667, "mean_absolute_difference_as_percent_of_the_mean_size": 1.2, "mean_absolute_difference_in_changes_between_members_as_percent_of_their_mean_size": 12.8}, "PBEsol against r²SCAN": {"on_each_member's_sign": {"agree": 3, "disagree": 0}, "on_each_pair's_order": {"agree": 3, "disagree": 0}, "mean_difference": -0.15, "mean_absolute_difference_as_percent_of_the_mean_size": 9.1, "mean_absolute_difference_in_changes_between_members_as_percent_of_their_mean_size": 5.1}}}, {"quantity": "Cl 2p3/2 binding energy from the clean face's vacuum level, in eV", "methods_and_checks": ["Plane-wave PAW DFT in VASP 6.6.1, as the difference of total energies with and without a core hole, corrected on a surface for the hole's periodic images. Each functional takes the same structure, which r²SCAN+rVV10 in our DFT code relaxed, mostly from a learned potential's proposal. Each element's binding energies are tied to one measured line, so the functionals' agreement on their size shows little, and it's their changes between members that test them. The runs have a frozen core, and on our test molecules r²SCAN's 2p shifts of Al, Si, P and S were on average 6 to 7% larger than all-electron PySCF's, by up to 0.6 eV, and some metals' were off by as large a share or more. A small shift whose initial- and final-state parts nearly cancel can be off by a larger one. A member with unlike atoms of an element gives the sort that its note names. Unless the quantity names an element, that atom can be of another element from one member to the next, as the one that binds comes first. Outside metals each face has its own zero, its vacuum level, so a change of binding energy between faces includes that of their potentials, and spectra wouldn't show it as it stands. Members can differ in their site and coverage, and their own records have the known errors."], "members": [{"member": "AlMe2Cl", "note": "2p3/2 of Cl in AlMe2Cl, bonded to Al; its sort is unchecked against measurements", "r²SCAN": 203.19, "HSE06": 203.14, "PBEsol": 203.2}, {"member": "AlCl3", "note": "2p3/2 of Cl in AlCl3, bonded to Al; its sort is unchecked against measurements", "r²SCAN": 202.47, "HSE06": 202.42, "PBEsol": 202.5}], "agreement": {"margin": 0.1, "all methods": {"on_each_member's_sign": {"agree": 2, "disagree": 0}, "on_each_pair's_order": {"agree": 1, "disagree": 0}}, "HSE06 against r²SCAN": {"on_each_member's_sign": {"agree": 2, "disagree": 0}, "on_each_pair's_order": {"agree": 1, "disagree": 0}, "mean_difference": -0.05, "mean_absolute_difference_as_percent_of_the_mean_size": 0.0, "mean_absolute_difference_in_changes_between_members_as_percent_of_their_mean_size": 0.0}, "PBEsol against r²SCAN": {"on_each_member's_sign": {"agree": 2, "disagree": 0}, "on_each_pair's_order": {"agree": 1, "disagree": 0}, "mean_difference": 0.02, "mean_absolute_difference_as_percent_of_the_mean_size": 0.0, "mean_absolute_difference_in_changes_between_members_as_percent_of_their_mean_size": 2.8}}}]}